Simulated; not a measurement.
{"formula": "K4NiP2S8", "space_group": "P-1", "property": "Bader charges", "method": {"name": "r²SCAN+rVV10, with Bader's analysis of the density", "program": "our DFT code", "known_error": "In our tests on over 100 crystals, our DFT code's and VASP's mean charges of an element differed by 0.01 e in the median, and by about 0.3 e at most, in perchlorates, where our DFT code's match a calculation with all the electrons."}, "notes": ["Sites are numbered by element in the order of the structure's list, and are given only where an element's atoms differ by 0.05 e or more.", "A Bader charge is not an oxidation state: in a salt it's usually smaller, and in an alloy it also counts how the atoms share the space.", "Our own script averages the atoms' charges, and gives any maximum of the density on a bond between two like atoms of a non-metal or metalloid to those atoms.", "The remaining notes are on the crystal's structure and ground state.", "The gap in r²SCAN+rVV10 is typically 20 to 30% too narrow, by our tests."], "values": {"mean_charges_e": {"K": 0.84, "Ni": 0.55, "P": 1.61, "S": -0.89}, "charges_of_unlike_sites_e": {"S1": -0.77, "S2": -0.97, "S3": -1.05, "S4": -0.78}, "mean_basin_volumes_Å3": {"K": 21.4, "Ni": 13.9, "P": 10.4, "S": 31.8}}, "structure": {"cell": {"a": 6.357, "b": 6.815, "c": 8.865, "alpha": 87.06, "beta": 79.28, "gamma": 83.51}, "sites": [["K", "2i", 0.2697, 0.7691, 0.5037], ["K", "2i", 0.2878, 0.3242, 0.1343], ["Ni", "1a", 0, 0, 0], ["P", "2i", 0.1666, 0.2613, 0.7355], ["S", "2i", 0.1434, 0.8078, 0.1704], ["S", "2i", 0.2287, 0.5203, 0.8071], ["S", "2i", 0.2298, 0.2471, 0.5042], ["S", "2i", 0.3135, 0.024, 0.8482]], "relaxed_in": "r²SCAN+rVV10", "starting_structure": "a calculated one from the Open Quantum Materials Database"}, "ground_state": {"method": "r²SCAN+rVV10", "program": "our DFT code", "energy_above_hull_meV_per_atom": 5, "magnetic_order": "none"}, "run_times": {"this_property": ["Our DFT code, r²SCAN+rVV10 single point with Bader charges (15 atoms, 120 k-points): 18 s on 16 vCPUs (AMD EPYC)."]}}